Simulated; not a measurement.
{"formula": "Li4Sc3TaS8", "space_group": "R-3m", "property": "magnetic ground state among collinear orders", "method": {"name": "r²SCAN", "program": "dft", "known_error": "On metals with no moment on V to Ni or in an f shell in our tests, it told rightly whether a magnet has a net moment or is an antiferromagnet in 4 of 7, gave moments to 7 of 18 that have no magnetic order, and made weak magnets' moments several times too large. Its competing phases and elements may have used any of our builds. Put on one zero, their energies agreed within 0.13 meV per atom in nine of ten, but about one magnetic run in fifty ended in another state."}, "notes": ["The moments are spins alone, and a site's is that within a sphere whose radius is about 0.4 of its atom's shortest bond.", "The values with spin–orbit coupling rest on a further run, with no atom moved and the spins started along c. All the others leave it out.", "The magnetic orders were compared without spin–orbit coupling, which is strong on Ta, and can change which is lowest.", "r²SCAN can give a metal moments that are too large, or that the real one lacks, and can choose the wrong order."], "caution": "Some of these results are doubtful; see the notes after them.", "values": {"magnetic_order": "antiferromagnetic", "kind_of_order_is_decided_in_this_method": true, "net_moment_μB_per_formula_unit": 0.0, "site_moments_μB": {"Sc": [0.07, -0.07, 0.0], "Ta": [0.67, -0.67]}, "with_spin_orbit": {"sizes_of_spin_moments_μB": {"Ta": 0.65}}, "without_it_on_the_same_k_points": {"sizes_of_spin_moments_μB": {"Ta": 0.68}}, "list_of_orders": [{"order": "spins opposed in none of the Ta–Ta pairs at 7.27 Å and all at 7.41 Å", "energy_meV_per_magnetic_atom": -18.0}, {"order": "the ground state's order (spins opposed in 2/3 of the Ta–Ta pairs at 7.27 Å and 1/3 at 7.41 Å)", "energy_meV_per_magnetic_atom": -15.7}, {"order": "spins opposed in 2/3 of the Ta–Ta pairs at 7.27 Å and 2/3 at 7.41 Å", "energy_meV_per_magnetic_atom": -9.0}, {"order": "parallel spins", "energy_meV_per_magnetic_atom": 0}]}, "structure": {"cell": {"a": 7.264, "c": 18.331}, "sites": [["Li", "3a", 0, 0, 0], ["Li", "9e", 0.5, 0, 0], ["Sc", "9d", 0.5, 0, 0.5], ["Ta", "3b", 0, 0, 0.5], ["S", "6c", 0, 0, 0.2475], ["S", "18h", 0.1631, 0.8369, 0.5804]], "relaxed_in": "r²SCAN", "starting_structure": "a calculated one from the Alexandria database"}, "ground_state": {"method": "r²SCAN", "program": "dft", "energy_above_hull_meV_per_atom": 84}, "notes_on_the_results": {"notes": ["By their coarse meshes of k-points, the list's energies can be several meV off.", "Spins are opposed in 2/3 of the Ta–Ta pairs at 7.26 Å and in 1/3 at 7.41 Å. The spins form alternating (101) layers, 5.9 Å apart. With its spins parallel, the net moment is 1.66 μB per formula unit, which counts the spin outside the spheres too.", "This is the lowest state found from seven collinear starts. The list's distances and energies, per Ta, are from rougher runs with fewer k-points, on the structure relaxed from parallel spins. With the two compared states relaxed and with the full k-points, this state lies 13.5 meV per Ta below parallel spins. The order that is lowest in the list ends 5.1 meV per Ta above this one. The list leaves out the state without moments, which lies at +79.", "The ground state's Fermi level lies about 0.6 eV above a gap of about 1.3 eV, with 4 electrons between them for every 32 atoms."]}}